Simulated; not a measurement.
{"formula": "SrPdZrTe3", "space_group": "P2_1/m", "property": "electric field gradients and quadrupole couplings", "method": {"name": "r²SCAN+rVV10", "program": "our DFT code", "known_error": "In our tests on 74 crystals, 83 quadrupole couplings of various elements lay typically 10% from the measured ones, and within 25% four times in five, though small ones can be far off."}, "notes": ["The gradients are for atoms at rest. Vzz is the tensor's principal value of largest size. A coupling is the size of eQVzz/h, for the isotope's tabulated quadrupole moment Q (Stone, IAEA, INDC(NDS)-0833, 2021). A site's number counts its element's sites in the structure's order.", "Spin–orbit coupling is left out, which can move the gradients at and beside Te. In our tests it moved some heavy elements' by next to nothing, and Bi's in Bi₂Se₃ by over half.", "The gradient at Pd is what is left of large parts that cancel. In our repeats of gradients over 0.3 × 10²¹ V/m² that passed our other checks, our DFT code's and VASP's sizes differed by over a quarter at 3 of 36 sites of Pd and 12 of 55 of Pt."], "caution": "Some of these results are doubtful; see the notes after them.", "structure": {"cell": {"a": 8.083, "b": 4.152, "c": 10.407, "beta": 107.8}, "sites": [["Sr", "2e", 0.246, 0.25, 0.2024], ["Pd", "2e", 0.4144, 0.25, 0.8915], ["Zr", "2e", 0.7915, 0.25, 0.3161], ["Te", "2e", 0.4355, 0.25, 0.641], ["Te", "2e", 0.7751, 0.25, 0.045], ["Te", "2e", 0.9302, 0.25, 0.6253]], "relaxed_in": "r²SCAN+rVV10", "starting_structure": "a calculated one from the Alexandria database"}, "values": {"sites": {"Sr": {"Vzz_1e21_V_per_m2": 2.51, "asymmetry": 0.08, "isotope": "87Sr", "quadrupole_coupling_size_MHz": 18.5, "highest_NQR_line_MHz": 3.08}, "Pd": {"Vzz_1e21_V_per_m2": 1.9, "asymmetry": 0.18, "Vzz_axis": "at 34° to its shortest bond (to Te)", "isotope": "105Pd", "quadrupole_coupling_size_MHz": 30.3, "highest_NQR_line_MHz": 9.05}, "Zr": {"Vzz_1e21_V_per_m2": -3.27, "asymmetry": 0.47, "isotope": "91Zr", "quadrupole_coupling_size_MHz": 13.9, "highest_NQR_line_MHz": 4.01}, "Te1": {"Vzz_1e21_V_per_m2": 15.5, "asymmetry": 0.47}, "Te2": {"Vzz_1e21_V_per_m2": -16.0, "asymmetry": 0.98}, "Te3": {"Vzz_1e21_V_per_m2": -4.13, "asymmetry": 0.88}}}, "ground_state": {"method": "r²SCAN+rVV10", "program": "our DFT code", "energy_above_hull_meV_per_atom": 25, "magnetic_order": "none"}, "notes_on_the_results": {"notes": ["By Löwdin's projections, Pd's d orbitals hold 9.42 electrons, and dxy + dx²−y² − (dxz + dyz)/2 − dz² is +0.06, with z along the axis of Vzz. These counts move charge from anions to cations, so they compare only between sites with like neighbours, and to about 0.03 electron. A positive imbalance makes Vzz more positive, but uneven p orbitals, which aren't counted, often outweigh it.", "At Sr, Zr, Te1, Te2 and Te3, a coarser mesh of k-points may change the gradient by up to a quarter, or by 0.04 × 10²¹ V/m² where it is small.", "Where the asymmetry is near 1, Vzz's sign and axis say little.", "The remaining notes are on the crystal's structure and ground state.", "The ground state's bands, in r²SCAN+rVV10, touch or overlap only slightly, and that functional can close a real gap."]}, "run_times": {"this_property": ["Our DFT code, r²SCAN+rVV10 single point with electric field gradients, 2 runs (12 atoms): 21 s (280 k-points) and 35 s (576 k-points) on 16 vCPUs (AMD EPYC).", "Our DFT code, r²SCAN+rVV10 single point (12 atoms, 280 k-points): 33 s on 16 vCPUs (AMD EPYC).", "Together these used 24 vCPU-minutes."]}}